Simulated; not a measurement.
{"formula": "LiTlPuCl6", "space_group": "P-31c", "property": "orbital make-up of the electronic states", "method": {"name": "r²SCAN+U (U = 1 eV on Pu), with Löwdin's projections of the states", "program": "dft", "known_error": "We haven't tested it with a U on an f shell, and without a U another choice of orbitals often changes a share by 10 to 60% of itself, and typically moves a centre by 0.1 eV, or by 0.3 for an early metal's d and 0.7 for a metal's p."}, "notes": ["The DFT code projects the states on free atoms' orbitals, made orthogonal by Löwdin's method, and our own script averages over energy, so counts and shares are approximate.", "A shell's centre is the mean energy of the middle 80% of its filled states, over all its element's atoms, and its marks are the means around their 10% and 90% points. Its count includes its share of the bonds, so a formally empty shell has one too.", "Energies are from the valence-band top, and states are counted down to −12 eV, or −17 for Tl 6s, Tl 6p, Pu 6d and Cl 3p. A shell may have gaps between its marks, so its centre is a mean and needn't be a level. Weight in a distant band can pull a mark far out, and the centre too.", "The U lowers the filled states of the shell that it acts on and raises the empty ones, so these figures depend on its size.", "In reality the 5f states of Pu are much changed by spin–orbit coupling and by correlation, which are left out, so their figures are only a rough guide.", "The shares of the highest filled and the lowest empty state are means over any states that are degenerate with them. Those within 0.3 eV can differ, since a flatter band nearby can outweigh that state.", "The rest of the states lies in shells that aren't named, such as most elements' outer s, or in no orbital, as between the atoms. Most metals' empty p shells aren't projected on, so their neighbours' counts and shares take in part of that weight.", "The d shell of Pu is wide enough to take in part of the neighbours' states, so its weight in the filled states can be too high.", "These states are calculated without spin–orbit coupling, which would split Tl 6p.", "The remaining notes are on the crystal's structure and ground state.", "r²SCAN+U can choose the wrong magnetic order, or give one to a crystal that really has none."], "caution": "The crystal's structure or ground state is in some doubt; see the notes after the results.", "values": {"filled_shells": {"Tl 6s": {"electrons_per_atom": 2.0, "centre_eV": -2.67, "lower_mark_eV": -4.0, "upper_mark_eV": -0.2}, "Tl 6p": {"electrons_per_atom": 0.6, "centre_eV": null, "lower_mark_eV": null, "upper_mark_eV": -1.2}, "Pu 6d": {"electrons_per_atom": 2.2, "centre_eV": null, "lower_mark_eV": null, "upper_mark_eV": -1.6}, "Pu 5f": {"electrons_per_atom": 4.8, "centre_eV": -1.79, "lower_mark_eV": -2.5, "upper_mark_eV": -0.6}, "Cl 3p": {"electrons_per_atom": 5.4, "centre_eV": -1.7, "lower_mark_eV": -2.9, "upper_mark_eV": -0.7}}, "shares_within_0.3_eV_of_the_valence_band_top_percent": {"Cl 3p": 61, "Tl 6s": 25, "Pu 5f": 11, "Pu 6d": 1, "the rest": 2}, "shares_within_0.3_eV_of_the_conduction_band_bottom_percent": {"Pu 5f": 84, "Cl 3p": 13, "the rest": 2}, "shares_of_the_highest_filled_state_percent": {"Cl 3p": 63, "Tl 6s": 30, "Pu 5f": 6, "the rest": 1}, "shares_of_the_lowest_empty_state_percent": {"Pu 5f": 93, "Cl 3p": 5, "the rest": 1}, "other_spins_edge_below_the_valence_band_top_eV": 0.02, "other_spins_edge_above_the_conduction_band_bottom_eV": 1.09, "top_and_bottom_have_opposite_spins": true}, "structure": {"cell": {"a": 6.753, "c": 13.933}, "sites": [["Li", "2c", "1/3", "2/3", 0.25], ["Tl", "2b", 0, 0, 0], ["Pu", "2d", "2/3", "1/3", 0.25], ["Cl", "12i", -0.0027, 0.3655, 0.6447]], "relaxed_in": "r²SCAN+U (U = 1 eV on Pu)", "starting_structure": "a calculated one from the Alexandria database"}, "ground_state": {"method": "r²SCAN+U", "program": "dft", "energy_above_hull_meV_per_atom": 12, "magnetic_order": "ferromagnetic", "kind_of_order_is_decided_in_this_method": false}, "notes_on_the_results": {"notes": ["Part of Tl 6p lies far down, among the s bands, which pull its lower mark down to −13.8 eV, and can pull its centre too, which comes out at −4.32 eV, so neither is given as a value.", "Part of Pu 6d lies far down, among the s bands, which pull its lower mark down to −14.0 eV, and can pull its centre too, which comes out at −5.00 eV, so neither is given as a value.", "The remaining notes are on the crystal's structure and ground state.", "The ground state's moments on plutonium are the spins alone, without the orbital moments that spin–orbit coupling brings. The real moments on plutonium, and their order, may be quite different, or they may vanish.", "The magnetic order is undecided, since the lowest states are too close to rank with confidence.", "An order of the f orbitals strains the crystal by up to 1.2% and shifts atoms by up to 0.05 Å, which is averaged out in the structure that is given.", "The electrons with a U may settle in several states, and this is the lowest that a search found in this cell. An order of f orbitals can distort a crystal far more here than it really does."]}, "run_times": {"this_property": ["r²SCAN+U single point with density of states (18 atoms, 75 k-points, 400-point k-mesh for the density of states, spin-polarised): 3.1 min on 16 vCPUs (Intel Xeon)."]}}